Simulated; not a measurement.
{"formula": "NaMn(CN)3", "space_group": "R-3", "property": "band gap", "method": {"name": "HSE06, without phonons or spin–orbit coupling", "program": "dft", "known_error": "In our tests on 44 magnetic insulators of 3d metals, HSE06 missed the measured gap, mostly an edge of absorption, by 0.7 eV on average, and was usually too wide."}, "notes": ["Whether the gap is direct is judged in the zone of the magnetic cell, which is twice as large as the crystal's primitive cell and folds its bands.", "HSE06 can hold up moments and open a false gap in a compound that is really a metal, as many with one d electron or a mixed valence are.", "The remaining notes are on the crystal's structure and ground state.", "r²SCAN can choose the wrong magnetic order, or give one to a crystal that really has none."], "caution": "The crystal's structure or ground state is in some doubt; see the notes after the results.", "structure": {"cell": {"a": 6.435, "c": 19.469}, "sites": [["Na", "6c", 0, 0, 0.1861], ["Mn", "3a", 0, 0, 0], ["Mn", "3b", 0, 0, 0.5], ["C", "18f", 0.0284, 0.2488, 0.0608], ["N", "18f", 0.0051, 0.2863, 0.437]], "relaxed_in": "r²SCAN", "starting_structure": "a measured one from the Crystallography Open Database"}, "values": {"band_gap_eV": 2.08, "gap_type": "indirect", "least_direct_gap_eV": 2.15}, "ground_state": {"method": "r²SCAN", "program": "dft", "energy_above_hull_meV_per_atom": 196, "band_gap_eV": 0.44, "magnetic_order": "antiferromagnetic", "kind_of_order_is_decided_in_this_method": false}, "notes_on_the_results": {"notes": ["The remaining notes are on the crystal's structure and ground state.", "The magnetic order is undecided, since the lowest states are too close to rank with confidence.", "In its magnetic order, a distortion strains the crystal by up to 0.9% and shifts atoms by up to 0.04 Å, which is averaged out in the structure that is given."]}, "run_times": {"this_property": ["HSE06 single point with band energies (32 atoms, 18 k-points, bands at 7 k-points, spin-polarised): 1.7 min on 16 vCPUs (AMD EPYC)."]}}